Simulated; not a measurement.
{"formula": "Ba3ZnRu2O9", "space_group": "P6_3/mmc", "property": "Bader charges", "method": {"name": "r²SCAN, with Bader's analysis of the density", "program": "our DFT code", "known_error": "In our tests on over 100 crystals, our DFT code's and VASP's mean charges of an element differed by 0.01 e in the median, and by about 0.3 e at most, in perchlorates, where our DFT code's match a calculation with all the electrons."}, "notes": ["A Bader charge is not an oxidation state: in a salt it's usually smaller, and in an alloy it also counts how the atoms share the space.", "Our own script averages the atoms' charges, and gives any maximum of the density on a bond between two like atoms of a non-metal or metalloid to those atoms.", "The remaining notes are on the crystal's structure and ground state.", "r²SCAN can choose the wrong magnetic order, or give one to a crystal that really has none."], "caution": "The crystal's structure or ground state is in some doubt; see the notes after the results.", "values": {"mean_charges_e": {"Ba": 1.62, "Zn": 1.44, "Ru": 2.01, "O": -1.15}, "mean_basin_volumes_Å3": {"Ba": 21.9, "Zn": 8.4, "Ru": 9.7, "O": 12.4}}, "structure": {"cell": {"a": 5.779, "c": 14.187}, "sites": [["Ba", "2b", 0, 0, 0.25], ["Ba", "4f", "1/3", "2/3", 0.0898], ["Zn", "2a", 0, 0, 0], ["Ru", "4f", "1/3", "2/3", 0.654], ["O", "6h", 0.5164, 0.0328, 0.25], ["O", "12k", 0.1716, 0.3432, 0.5838]], "relaxed_in": "r²SCAN", "starting_structure": "a calculated one from the Materials Project"}, "ground_state": {"method": "r²SCAN", "program": "our DFT code", "energy_above_hull_meV_per_atom": 0, "magnetic_order": "antiferromagnetic"}, "notes_on_the_results": {"notes": ["The remaining notes are on the crystal's structure and ground state.", "Against the structure on which the magnetic orders were first compared, the lowest one's relaxation strains the crystal by up to 1.9% and shifts atoms by up to 0.11 Å.", "Without a U, the gap in r²SCAN of a compound with moments on an open d shell can be several times too narrow.", "The ground state leaves out spin–orbit coupling, which is strong on Ru, and can change or remove the moments, and with them the order and any gap."]}, "run_times": {"this_property": ["Our DFT code, r²SCAN single point with Bader charges (30 atoms, 147 k-points, spin-polarised): 43 s on 16 vCPUs (AMD EPYC)."]}}